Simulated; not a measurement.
{"formula": "BaZn2Al2", "space_group": "I4/mmm", "property": "relaxed structure and formation energy", "method": {"name": "r²SCAN", "program": "dft", "known_error": "On alloys and other crystals with few anions or none in our tests, it missed measured formation enthalpies by 0.05 eV per atom and volumes by 1.5% on average. Its competing phases and elements may have used one too. Put on one zero, their energies agreed within 0.13 meV per atom in nine of ten, but about one magnetic run in fifty ended in another state."}, "notes": ["A learned potential took the relaxation's first steps, and DFT finished it. No distortion of lower symmetry was looked for, except any that an order of spins or orbitals brings, so the crystal may be unstable against one.", "The hull is built from a list of measured and predicted phases of these elements, in the same method. Most of those were relaxed by a learned potential and then loosely by DFT, which in a few left the potential's cell as it was.", "The states at the Fermi level are averaged over about 0.1 eV.", "The formation energy is relative to bcc Ba, hcp Zn and fcc Al.", "Our list of phases has no other structure of this formula, so none was compared."], "structure": {"cell": {"a": 4.362, "c": 11.664}, "sites": [["Ba", "2a", 0, 0, 0], ["Zn", "4e", 0, 0, 0.3798], ["Al", "4d", 0, 0.5, 0.25]], "relaxed_in": "r²SCAN", "before_relaxation": {"source": "a calculated one from the Open Quantum Materials Database", "space_group": "I4/mmm", "cell": {"a": 4.398, "c": 11.599}, "sites": [["Ba", "2a", 0, 0, 0], ["Zn", "4e", 0, 0, 0.3826], ["Al", "4d", 0, 0.5, 0.25]]}}, "values": {"formation_energy_eV_per_atom": -0.281, "energy_above_hull_meV_per_atom": 3, "cohesive_energy_eV_per_atom": 2.71, "band_gap_eV": 0.0, "states_at_fermi_level_per_eV_per_atom": 0.39, "unenhanced_sommerfeld_coefficient_mJ_per_K2_per_mol_of_atoms": 0.92, "density_g_per_cm3": 4.82, "volume_Å3_per_atom": 22.19, "magnetic_order": "none", "dimensions_of_bonding": 3, "is_polar": false, "nearest_neighbours_Å": {"Zn–Al": 2.66, "Ba–Zn": 3.39}, "neighbours": {"Ba": "8 Zn at 3.39 Å and 8 Al at 3.64 Å", "Zn": "4 Al at 2.66 Å, 1 Zn at 2.80 Å and 4 Ba at 3.39 Å", "Al": "4 Zn at 2.66 Å, 4 Al at 3.08 Å and 4 Ba at 3.64 Å [distorted cuboctahedron]"}, "lowest_mixture_of_other_formulas": [{"formula": "BaZnAl3", "space_group": "I4mm", "share_of_atoms": 0.554, "formation_energy_eV_per_atom": -0.29, "structure_is_by_analogy": true}, {"formula": "Ba2Zn9Al", "space_group": "C2", "share_of_atoms": 0.386, "formation_energy_eV_per_atom": -0.272, "structure_is_from": "our own calculations"}, {"formula": "Ba7Al10", "space_group": "R-3m", "share_of_atoms": 0.061, "formation_energy_eV_per_atom": -0.299, "structure_is_from": "the Materials Project"}], "energy_above_that_mixture_meV_per_atom": 3}, "notes_on_the_results": {"notes": ["The relaxed crystal is itself among the listed phases, one built by analogy with a form of CaZn₂Al₂.", "No lower state came from starting with parallel spins."]}, "run_times": {"relaxation_and_ground_state": ["The learned potential PET-MAD, first guess at the structure, which DFT may not use (5 atoms): 14 s on 4 vCPUs (Intel Xeon).", "r²SCAN single point, 5 runs (5 atoms): from 7 s (288 k-points, light settings) to 10 s (288 k-points, spin-polarised, light settings) on 4 vCPUs (AMD EPYC), summing to 46 s.", "r²SCAN relaxation (5 atoms, 400 k-points, 5 steps): 14 s on 4 vCPUs (AMD EPYC).", "r²SCAN single point with band energies (5 atoms, 400 k-points, bands at 184 k-points): 14 s on 4 vCPUs (AMD EPYC).", "Together these used 5.9 vCPU-minutes."]}}